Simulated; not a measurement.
{"series": "H2* + Cl* → HCl* + H* on θ-CuAl₂(001)", "what_changes": "the layer that covers the face", "about": "These values are gathered from the members' own records, and the series may have further members that aren't given here. A pair of members is compared in the methods that have both. The methods disagree on it if two put it in opposite orders, each by more than any stated margin, and it's otherwise too close to tell if one is within that margin. Signs are counted likewise. A percentage is null where the mean size is within the margin. Agreement between methods doesn't show that they're right.", "quantities": [{"quantity": "the top above the reactants, in eV", "methods_and_checks": ["Plane-wave PAW DFT. rev-vdW-DF2 made the structures and vibrations, from starts that learned potentials proposed, and r²SCAN+rVV10, optB88-vdW and RPBE are single points on those structures. optB88-vdW is close kin to rev-vdW-DF2, so their agreement shows little. RPBE has no dispersion, so it binds large fragments too weakly, to the slab and to each other. A star marks what is adsorbed. Energies are electronic, with no zero-point energy unless they say so. PET-MAD ran with D3 dispersion. A covered cell keeps its whole layer, and no barrier to getting through that is counted. Against 15 barriers of small molecules on Ru, Rh, Ir and NiAl, derived from measurements (three are those of functionals that match molecular beams, one of them RPBE), the mean absolute error was 0.41 eV (46% of the mean size) in rev-vdW-DF2, 0.50 (55%) in r²SCAN+rVV10, 0.35 (39%) in optB88-vdW and 0.16 (18%) in RPBE. On average rev-vdW-DF2 put the 7 from the gas 0.56 eV (77%) too low, the 5 splittings on the surface 0.29 eV (31%) too low and the 3 recombinations 0.28 eV (22%) too high. In rev-vdW-DF2, 29 differences between them of over 0.2 eV (0.87 on average) were 58% off, and 86% had the right sign. So rev-vdW-DF2 missed our pass mark (0.2 eV and 25%, with differences under 50% off and 85% right in sign). RPBE met it. Trends between faces are barely tested. No measured case had a halogen, a precursor or a large ligand, or was on Mo or a silicide. That check is of clean faces. Among spectators only two values were checked, water's binding among O on Ru and CO's barrier to burning among O on Rh (with 0.44 of a layer, against the measured 0.5), and the mean absolute error was 0.18 eV (20% of the mean size) in rev-vdW-DF2, 0.33 (37%) in r²SCAN+rVV10, 0.18 (21%) in optB88-vdW and 0.27 (30%) in RPBE. These are too few for a pass."], "members": [{"member": "none", "rev-vdW-DF2": 1.44, "r²SCAN+rVV10": 1.33, "optB88-vdW": 1.56, "RPBE": 1.59}, {"member": "Cl*, 14 in the cell, or 9.6 a nm²", "note": "Its own record lists doubts. ", "rev-vdW-DF2": 1.44, "r²SCAN+rVV10": 1.38, "optB88-vdW": 1.65, "RPBE": 1.74}], "agreement": {"margin": 0.05, "all methods but RPBE": {"on_each_member's_sign": {"agree": 2, "disagree": 0}, "on_each_pair's_order": {"agree": 0, "disagree": 0, "too_close_to_tell": 1}}, "all methods": {"on_each_member's_sign": {"agree": 2, "disagree": 0}, "on_each_pair's_order": {"agree": 0, "disagree": 0, "too_close_to_tell": 1}}, "r²SCAN+rVV10 against rev-vdW-DF2": {"on_each_member's_sign": {"agree": 2, "disagree": 0}, "on_each_pair's_order": {"agree": 0, "disagree": 0, "too_close_to_tell": 1}, "mean_difference": -0.085, "mean_absolute_difference_as_percent_of_the_mean_size": 5.9, "mean_absolute_difference_in_changes_between_members_as_percent_of_their_mean_size": null}, "optB88-vdW against rev-vdW-DF2": {"on_each_member's_sign": {"agree": 2, "disagree": 0}, "on_each_pair's_order": {"agree": 0, "disagree": 0, "too_close_to_tell": 1}, "mean_difference": 0.165, "mean_absolute_difference_as_percent_of_the_mean_size": 11.5, "mean_absolute_difference_in_changes_between_members_as_percent_of_their_mean_size": null}, "RPBE against rev-vdW-DF2": {"on_each_member's_sign": {"agree": 2, "disagree": 0}, "on_each_pair's_order": {"agree": 0, "disagree": 0, "too_close_to_tell": 1}, "mean_difference": 0.225, "mean_absolute_difference_as_percent_of_the_mean_size": 15.6, "mean_absolute_difference_in_changes_between_members_as_percent_of_their_mean_size": null}}}]}